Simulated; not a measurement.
{"formula": "FeAs2", "space_group": "Pnnm", "property": "point defect", "of": {"defect": "S on As's site"}, "method": {"name": "r²SCAN supercell at one k-point, searched from several starting structures in PBEsol, corrected for its size, and set against HSE06's band edges", "program": "VASP 6.6.1, with our DFT code for the band edges and the permittivity, and pydefect 0.10.1 for the correction"}, "notes": ["Charges from +1 to −1 were calculated, in a supercell of 48 atoms whose images lie 9.8 Å apart. There, at one mean-value k-point, away from Γ, VASP relaxed eleven defect structures with PBEsol, and then, with r²SCAN, the best at each charge that the defect held. A relaxation stops, often at its first step in the second functional, once it is predicted to gain under 4 meV more in the first or 8 meV in the second, and that gain is counted. One that runs out of steps may have up to 50 meV left. The size correction (after Kumagai and Oba) uses a static permittivity of 31 to 42 by axis.", "Only the nearest neighbours are listed, so longer bonds may be left out. HSE06 may make the gap of a non-magnetic compound of Fe far too wide, as it does pyrite's by over 1 eV, so levels may lie nearer one edge or both than is given. The edges' error also passes into the formation energies of charged states, and of those with a shallow or localised carrier."], "caution": "Some of these results are doubtful; see the notes after them.", "structure": {"cell": {"a": 5.25, "b": 5.966, "c": 2.873}, "sites": [["Fe", "2a", 0, 0, 0], ["As", "4g", 0.1787, 0.363, 0]], "relaxed_in": "r²SCAN", "starting_structure": "a measured one from the Crystallography Open Database"}, "values": {"host_band_gap_eV": 1.31, "stable_charges": [1, 0], "further_charges_may_be_stable": true, "transition_levels": [{"charges": "+1/0", "above_valence_band_eV": null, "below_conduction_band_eV": null}], "formation_energy_with_fermi_level_at_valence_band_top_eV": {"+1": -0.35, "0": null}, "formation_energy_with_fermi_level_in_mid_gap_eV": 0.31, "growth_for_these_energies": {"favours_the_defect": "most", "chemical_potentials_from_elements_at_0_K_eV": {"S": -0.7, "As": 0.0}, "in_equilibrium_with": ["elemental As", "solid FeS from the Materials Project"]}}, "ground_state": {"method": "r²SCAN", "program": "our DFT code", "energy_above_hull_meV_per_atom": 0, "magnetic_order": "none"}, "notes_on_the_results": {"notes": ["Aligned by the mean electrostatic potential, HSE06's valence-band top lies 0.37 eV below r²SCAN's, and its conduction-band bottom 0.46 eV above r²SCAN's, whose gap is 0.48 eV with the supercell's settings. Unless it is said below, a deep level stays put while those edges move, so its depth changes by that edge's shift.", "The level (+1/0) isn't settled: at a charge of 0, not every starting structure settled in the search for a distortion that traps its electron. It isn't known whether the defect can turn negative.", "At a charge of +1, it has 3 Fe at 2.23 to 2.33 Å and 3 As at 2.51 to 2.91 Å, where As had 3 Fe at 2.36 Å and 3 As at 2.49 to 2.87 Å.", "At a charge of −1 the extra electrons spread widely from each of the search's usual starting structures that settled in PBEsol, whose conduction band lies too low. A DX centre isn't ruled out.", "These further numbers aren't settled. A state at a charge of 0 isn't counted, since a carrier might trap itself more deeply. If it is counted, then by r²SCAN's own states, at +1, 0 and −1, (+1/0) lies 0.63 eV below the conduction-band bottom.", "These numbers aren't settled, and are only for information. With the Fermi level at the valence-band top, the formation energy came out at 0.94 eV or less at a charge of 0. A bound isn't a run's energy, but that of the next charge with a weakly bound carrier added.", "With the Fermi level less than 0.35 eV above the valence-band top its energy is below zero, so it would form until it had pushed the Fermi level back.", "The remaining notes are on the crystal's structure and ground state.", "At its size, the gap in r²SCAN is typically 20 to 40% too narrow, by our tests, and can be under half the real one."], "on_the_method": {"known_error": "Twenty donors' levels were 0.15 eV from measured ones on average, but the seven deeper than 0.1 eV were 0.4 off and the worst 1.4; formation energies were 0.5 eV off for Schottky and Frenkel pairs, nearly all in halides, and a like calculation of neutral oxygen vacancies was 0.8 eV off."}}, "run_times": {"this_property": ["Our DFT code, r²SCAN single point (6 atoms, 108 k-points): 5 s on 4 vCPUs (AMD EPYC).", "Our DFT code, HSE06 single point with band energies (6 atoms, 250 k-points, bands at 5 k-points): 1.9 min on 16 vCPUs (AMD EPYC).", "Our DFT code, r²SCAN single point with band energies (6 atoms, 250 k-points, bands at 4 k-points): 8 s on 4 vCPUs (AMD EPYC).", "Our DFT code, r²SCAN DFPT Γ-point phonons, permittivity and Born charges with their ground state (6 atoms, 440 k-points, further k-points of its own for the field's response): 33 s on 16 vCPUs (AMD EPYC).", "pydefect, finite-size charge corrections, 10 runs: 2 to 3 s each on 4 vCPUs, summing to 27 s.", "Its runs, timed or not, include those on the perfect crystal, and any on an element, but not those behind its hull of competing phases."]}}